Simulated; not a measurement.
{"fragment": "O", "formula": "O", "face": "Al₃Ta(110)", "about": "Part of a network of reactions for the thermal atomic layer deposition of Al3Ta on itself. The slab was cut from the crystal at rev-vdW-DF2's lattice (a = 3.846, c = 8.550 Å), and is 8.1 Å thick, with its lowest 57% of atoms held and Al outermost. In rev-vdW-DF2 it had the lowest surface energy of 23 endings of 9 low-index faces that aren't polar, each in its smallest cell, at chemical potentials midway between those of the film's equilibria with its two neighbouring solids. In rev-vdW-DF2's tests of this slab with Cl, CO and an adatom, a finer k-mesh than the energies' moved an energy of adsorption by up to 0.01 eV (0.7%), a wider cell (where the site was the same) by 0.01 eV (0.6%), and more held layers by 0.04 eV (2.3%), where the percentages are of those energies' mean size.", "method": "Plane-wave PAW DFT. rev-vdW-DF2 made the structures and vibrations, from starts that learned potentials proposed, and r²SCAN+rVV10, optB88-vdW and RPBE are single points on those structures. optB88-vdW is close kin to rev-vdW-DF2, so their agreement shows little, and RPBE has no dispersion, so it binds large fragments too weakly. A star marks what is adsorbed. Each fragment is alone in its cell on a clean face, where a film that grows is crowded and rough. Energies are electronic, with no zero-point energy unless they say so. The slab is Al66Ta18, with its lowest 48 atoms held, in a cell of 1.40 nm² by 22.5 Å, with a dipole correction. Its k-mesh is 2×2 shifted for structures and 3×3 for energies, which are extrapolated from a Gaussian smearing of 0.2 eV. Each energy had a search for lower electronic states. rev-vdW-DF2's also tested for a magnet, and the other methods have spin only where it found one. Free molecules and solids were relaxed in rev-vdW-DF2 too, in cells and meshes of their own, and each method has one cutoff for them and the slab. Atoms count as bonded within 1.22 times the sum of their covalent radii plus 0.1 Å, and hollows of different stacking aren't told apart. Wavenumbers are with the slab held still, so by the reduced mass the stretch of a bond to one of its atoms is too low, by up to about half where that atom is much the lighter.", "search": "The learned potential PET-MAD relaxed 32 starts, which were made by docking it at random sites. Another learned potential relaxed 48 more starts. DFT relaxed 2 of the proposed structures.", "known_errors": ["Against 9 binding energies of H, O and small molecules on Ru, Rh and Ir, derived from measurements, the mean absolute error was 0.33 eV (29% of the mean size) in rev-vdW-DF2, 0.49 (43%) in r²SCAN+rVV10, 0.33 (29%) in optB88-vdW and 0.29 (25%) in RPBE. In rev-vdW-DF2, all of them were too strong. RPBE's error is mostly that of NH₃ and two alkanes, which it binds too weakly or not at all. In rev-vdW-DF2, 7 differences between them of over 0.2 eV (0.61 on average) were 25% off, and 100% had the right sign. So rev-vdW-DF2 missed our pass mark (0.2 eV and 25%, with differences under 50% off and 85% right in sign). Trends between faces are barely tested. No measured case had a halogen, a precursor or a large ligand, or was on Mo or a compound.", "A random 75 early fragments were searched again, about three times as hard and from another seed. In rev-vdW-DF2 that found a state over 0.1 eV lower (3% of a mean formation energy) in 6 of them, by at most 0.8 eV. The larger ones among them had had about 50 to 65 starts on PET-MAD, where later ones have 112."], "formation_energy_eV": {"reaction": "H2O(g) → O* + H2(g)", "rev-vdW-DF2": -1.56, "r²SCAN+rVV10": -1.59, "optB88-vdW": -1.73, "RPBE": -1.12, "range": "0.61 eV, 41% of their mean size (0.17 eV without RPBE)", "signs": "agree"}, "in_rev-vdW-DF2": {"bonded": "O to 2 Al and 1 Ta", "bonds_to_the_slab_Å": {"O1–Al(s)": [1.79, 1.79], "O1–Ta(s)": [2.32]}, "bader_charge_e": -1.63, "work_function_eV": {"clean": 4.01, "with_it": 4.03}, "d_band_centre_of_the_bonded_atoms_when_clean_eV": 0.47, "largest_move_of_a_slab_atom_Å": 0.15, "wavenumbers_cm-1": "254 436 598", "poses_and_their_eV_above_it_on_the_structures_mesh": [["O to 2 Al and 1 Ta", 0.0], ["O to 3 Al", 0.14]], "structure_Å": "O1 0.00 0.00 0.65; Ta(s) 0.00 -1.39 -1.21; Al(s) -1.50 0.75 0.03; Al(s) 1.50 0.75 0.04"}, "run_times": ["a search for a fragment's poses with the learned potential PET-MAD (85 atoms): 44 s on 16 vCPUs (AMD EPYC).", "relaxations with a learned potential, and not DFT (85 atoms): 4 s on one shared H100.", "rev-vdW-DF2 relaxation of a slab, 3 runs (84 to 85 atoms): 35 to 211 s each on 16 vCPUs (AMD EPYC, Intel Xeon).", "rev-vdW-DF2 single point on a slab, with a search for lower electronic states, 3 runs (84 to 85 atoms): 15 to 208 s each on 16 vCPUs (AMD EPYC).", "r²SCAN+rVV10 single point on a slab, with a search for lower electronic states, 2 runs (84 to 85 atoms): 89 to 145 s each on 16 vCPUs (AMD EPYC, Intel Xeon).", "optB88-vdW single point on a slab, with a search for lower electronic states, 2 runs (84 to 85 atoms): 43 to 46 s each on 16 vCPUs (AMD EPYC, Intel Xeon).", "RPBE single point on a slab, with a search for lower electronic states, 2 runs (84 to 85 atoms): 25 to 52 s each on 16 vCPUs (AMD EPYC, Intel Xeon).", "rev-vdW-DF2 force constants of an adsorbate by finite differences in the DFT code (85 atoms): 118 s on 16 vCPUs (AMD EPYC)."]}